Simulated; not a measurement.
{"formula": "Cs2MnS2", "space_group": "Ibam", "property": "magnetic ground state among collinear orders", "method": {"name": "r²SCAN+rVV10", "program": "dft", "known_error": "On insulators without a U in our tests, it told rightly whether a magnet has a net moment or is an antiferromagnet in 124 of 135, missed measured ordered moments by 0.4 μB on average, and gave an order to 9 of 22 that really have none. Its competing phases and elements may have used one too. Put on one zero, their energies agreed within 0.13 meV per atom in nine of ten, but about one magnetic run in fifty ended in another state."}, "notes": ["The moments are spins alone, and a site's is that within a sphere whose radius is about 0.4 of its atom's shortest bond.", "Without a U, the gap in r²SCAN+rVV10 of a compound with moments on an open d shell can be several times too narrow."], "caution": "Some of these results are doubtful; see the notes after them.", "values": {"magnetic_order": "antiferromagnetic", "kind_of_order_is_decided_in_this_method": true, "net_moment_μB_per_formula_unit": 0.0, "site_moments_μB": {"Mn": [4.08, -4.08]}, "list_of_orders": [{"order": "spins opposed in all of the Mn–Mn pairs at 3.23 Å, none at 7.27 Å and none at 7.80 Å", "energy_meV_per_magnetic_atom": -146}, {"order": "spins opposed in all of the Mn–Mn pairs at 3.23 Å, all at 7.27 Å and half at 7.80 Å", "energy_meV_per_magnetic_atom": -146}, {"order": "the ground state's order (spins opposed in all of the Mn–Mn pairs at 3.23 Å, none at 7.27 Å and all at 7.80 Å)", "energy_meV_per_magnetic_atom": -146}, {"order": "spins opposed in half of the Mn–Mn pairs at 3.23 Å, all at 7.27 Å and half at 7.80 Å", "energy_meV_per_magnetic_atom": -74}, {"order": "parallel spins", "energy_meV_per_magnetic_atom": 0}]}, "structure": {"cell": {"a": 7.318, "b": 13.806, "c": 6.317}, "sites": [["Cs", "8j", 0.1588, 0.3492, 0], ["Mn", "4a", 0, 0, 0.25], ["S", "8j", 0.1763, 0.0945, 0]], "relaxed_in": "r²SCAN+rVV10", "starting_structure": "a calculated one from the Materials Project"}, "ground_state": {"method": "r²SCAN+rVV10", "program": "dft", "energy_above_hull_meV_per_atom": 0}, "notes_on_the_results": {"notes": ["By their coarse meshes of k-points, the list's energies can be several meV off.", "Spins are opposed in all of the Mn–Mn pairs at 3.16 Å. The spins form alternating (011) layers, 2.9 Å apart.", "This is the lowest state found from eight collinear starts. The list's distances and energies, per Mn, are from rougher runs with fewer k-points, on the structure relaxed from parallel spins. With the two compared states relaxed and with the full k-points, this state lies 161 meV per Mn below parallel spins. The order that is lowest in the list has no final run to set against this one, so the pattern of the opposed spins is in doubt. The list leaves out further states, from −74 up."]}}